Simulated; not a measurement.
{"formula": "C10H10Br2N2O3", "space_group": "P-1", "property": "band gap", "method": {"name": "HSE06, without phonons or spin–orbit coupling, but for the values that name the coupling", "program": "dft", "known_error": "In our tests on crystals of molecules or rare-gas atoms, HSE06's gap was 2 to 4.6 eV narrower than our G₀W₀'s and 3.8 narrower than one measured band gap, though 0.3 above one edge of absorption."}, "notes": ["HSE06's band edges were sought on its k-mesh, at points where the ground state's bands lie at or near their edges, and where its own levels pointed to a narrower gap. So a place that symmetry doesn't fix is usually taken from those bands, and is only rough.", "Coordinates of k are in the reciprocal axes of the conventional cell."], "caution": "The crystal's structure or ground state is in some doubt; see the notes after the results.", "values": {"band_gap_eV": 4.13, "gap_type": "indirect", "valence_top_at": "zone-boundary point k = (0.5, 0, −0.5)", "conduction_bottom_at": "Γ", "least_direct_gap_eV": 4.29, "least_direct_gap_at": "near k = (−0.31, 0.04, 0.15)", "band_gap_with_spin_orbit_eV": 4.13}, "structure": {"cell": {"a": 8.131, "b": 9.21, "c": 9.778, "alpha": 62.08, "beta": 82.56, "gamma": 64.19}, "sites": [["C", "2i", 0.0542, 0.1886, 0.2675], ["C", "2i", 0.1657, 0.7784, 0.8907], ["C", "2i", 0.1788, 0.6119, 0.4232], ["C", "2i", 0.2019, 0.8045, 0.0225], ["C", "2i", 0.2846, 0.4848, 0.2393], ["C", "2i", 0.3185, 0.6801, 0.3734], ["C", "2i", 0.3528, 0.6302, 0.1421], ["C", "2i", 0.3809, 0.758, 0.4336], ["C", "2i", 0.4657, 0.2561, 0.7732], ["C", "2i", 0.4831, 0.2011, 0.6599], ["H", "2i", -0.0228, 0.3302, 0.2423], ["H", "2i", -0.0153, 0.8946, 0.6233], ["H", "2i", 0.0647, 0.4756, 0.3867], ["H", "2i", 0.0772, 0.8457, 0.0784], ["H", "2i", 0.2016, 0.146, 0.2738], ["H", "2i", 0.2162, 0.4691, 0.1614], ["H", "2i", 0.2476, 0.9133, -0.0271], ["H", "2i", 0.3345, 0.7781, 0.5345], ["H", "2i", 0.4019, 0.3544, 0.3035], ["H", "2i", 0.47, 0.576, 0.0845], ["O", "2i", -0.0132, 0.8379, 0.8565], ["O", "2i", 0.0867, 0.6286, 0.5309], ["O", "2i", 0.2849, 0.7112, 0.822], ["N", "2i", 0.1542, 0.5355, 0.3436], ["N", "2i", 0.4141, 0.6704, 0.2485], ["Br", "2i", 0.3059, 0.242, 0.9278], ["Br", "2i", 0.3502, 0.0878, 0.6423]], "relaxed_in": "r²SCAN+rVV10", "starting_structure": "a measured one from the Crystallography Open Database"}, "ground_state": {"method": "r²SCAN+rVV10", "program": "dft", "energy_above_hull_meV_per_atom": 294, "band_gap_eV": 3.36, "magnetic_order": "none"}, "notes_on_the_results": {"notes": ["Spin–orbit coupling doesn't change the gap in r²SCAN on this structure, and so is taken not to change HSE06's.", "The remaining notes are on the crystal's structure and ground state.", "The crystal's relaxation moved far from the starting structure.", "Its volume ends 8% smaller than in the measured structure from which it began. The calculation leaves out thermal and zero-point expansion."]}, "run_times": {"this_property": ["HSE06 single point with band energies (54 atoms, 12 k-points, bands at 8 k-points): 34 s on 16 vCPUs (Intel Xeon).", "r²SCAN single point, 2 runs (54 atoms): 12 s (3×3×3 k-mesh) and 17 s (80 k-points) on 16 vCPUs (Intel Xeon).", "r²SCAN single point with band energies, 3 runs (54 atoms, 3×3×3 k-mesh): from 15 s (bands at 15 k-points) to 34 s (bands at 97 k-points) on 16 vCPUs (Intel Xeon), summing to 67 s.", "r²SCAN+SOC single point with band energies (54 atoms, 3×3×3 k-mesh, with a search for the band edges over many further k-points): 36 s on 16 vCPUs (Intel Xeon).", "Together these used 44 vCPU-minutes.", "Of these, the runs added for a study of the band edges with spin–orbit coupling (methods run: r²SCAN, r²SCAN+SOC) used 35 vCPU-minutes.", "A calculation may also rest on runs that weren't added for it."]}}